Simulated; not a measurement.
{"formula": "Y8C3NSe4", "space_group": "R-3m", "property": "optical response and colour of a metal", "method": {"name": "r²SCAN", "program": "dft", "known_error": "In our tests on 21 metals, its reflectance near 633 nm missed the measured one by 4 percentage points in the median, but by 19 to 28 in copper, TiN and AuAl₂, and in an earlier test by 38 in VN."}, "notes": ["The spectrum is that of independent particles, without local fields or spin–orbit coupling. The free electrons' damping isn't calculated, but taken as 0.1 eV. The transitions between bands are smeared by 0.1 eV, and their lifetimes, which would smooth peaks and dips, are left out.", "A reflectance is a flat surface's at normal incidence, and the colour is that of its mirror reflection in daylight. They and ε are means over polarisations. The film is free-standing and has that mean ε, and the sunlight is AM1.5G. The sphere is far smaller than the wavelength, and a value for a range is a mean over photon energy. The dip is the lowest clear local minimum from 390 to 750 nm, and its place is only rough.", "The lowest plasmon is taken as the first energy at which ε₁ rises through zero with an ε₂ under 2, or under 5 if that zero is sharp. The strongest peak of energy loss can lie far higher."], "values": {"unscreened_plasma_energy_of_free_electrons_eV": 2.93, "least_unscreened_plasma_energy_over_polarisations_eV": 2.59, "polarisation_of_plasmon_and_onset": "across c", "lowest_plasmon_eV": 0.99, "interband_onset_eV": null, "width_of_clear_window_above_plasmon_eV": 0.42, "reflectance_percent": {"450 nm": 29, "550 nm": 30, "633 nm": 31, "650 nm": 31}, "permittivity_at_633_nm": {"ε1": 9.1, "ε2": 5.8}, "dip_in_reflectance": {"wavelength_nm": 400, "reflectance_percent": 23}, "interband_ε2": {"0.5 eV": 0.29, "0.75 eV": 0.09, "1 eV": 0.04, "1.25 eV": 0.13, "1.5 eV": 1.3, "2 eV": 5.9, "3 eV": 4.5, "5 eV": 7.7}, "colour_CIELAB": {"L*": 62, "a*": -1, "b*": 2, "C*": 3}, "sunlight_absorbed_by_an_opaque_piece_percent": 69, "daylight_through_a_10_nm_film_percent": 51, "width_of_hyperbolic_range_eV": 0.05, "absorption_of_a_small_sphere_in_water_um2_per_um3": {"400 to 700 nm": 11, "700 to 1350 nm": 2.9}, "mean_interband_ε2_from_800_to_2500_nm": 0.28}, "structure": {"cell": {"a": 7.491, "c": 19.578}, "sites": [["Y", "6c", 0, 0, 0.2352], ["Y", "18h", 0.166, 0.834, 0.0992], ["C", "9d", 0.5, 0, 0.5], ["N", "3b", 0, 0, 0.5], ["Se", "3a", 0, 0, 0], ["Se", "9e", 0.5, 0, 0]], "relaxed_in": "r²SCAN", "starting_structure": "a calculated one from the Alexandria database"}, "ground_state": {"method": "r²SCAN", "program": "dft", "energy_above_hull_meV_per_atom": 4, "magnetic_order": "none"}, "notes_on_the_results": {"notes": ["The free electrons' plasma energy is 2.93 eV (3.1 across c and 2.6 along c). The plasmon is given for light polarised across c, where the crystal conducts best. With the transitions between bands, the lowest plasmon lies at 0.99 eV, where that polarisation's ε₁ rises through zero and ε₂, with the free electrons' part, is 1.0. By axis, the lowest plasmons are: 0.99 eV across c and 0.84 eV along c.", "Up to 8 eV, the mean ε₂ of the transitions between bands has local peaks of 7.2 at 2.6 eV and 9.0 at 5.8 eV. For light polarised across c, the ε₂ of the transitions between bands is already over 1 at 0.3 eV, the lowest energy that is looked at, so no onset is given. But it falls under 1 higher up. Counting only energies below 5 eV, it stays there longest from 0.36 eV, and that stretch ends at 1.41 eV. It stays under 1 from the plasmon up to 1.41 eV, which is a clear window of 0.42 eV.", "Between 0.5 and 5 eV, a small sphere of it in water absorbs with its most prominent peak at 0.86 eV, where its cross-section for each volume is 42 μm² per μm³ and ε is −3.5 + 1.5i for the polarisation that absorbs most. The sphere's plasmon needs ε₁ near −3.5 and a small ε₂.", "From 0.89 eV to 0.94 eV the crystal is hyperbolic: ε₁ is negative for one polarisation and positive for another, and in both larger in size than ε₂. The loss matters least at 0.91 eV, where ε is −2.0 + 1.3i across c and 1.5 + 0.91i along c. Its lower end is set by the positive ε₁, and just beyond it ε is 0.87 + 1.0i along c. Its upper end is set by the negative ε₁, and just beyond it ε is −0.93 + 1.1i across c."]}, "run_times": {"this_property": ["r²SCAN single point with independent-particle optics (16 atoms, 6×6×6 k-mesh, 218 bands, k·p interpolation between the k-points): 2.4 min on 4 vCPUs (AMD EPYC)."]}}